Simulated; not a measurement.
{"material": "amorphous SiO₂/largely crystalline HfO₂ with an oxide layer of 50% B and 50% Pa, at 3.6×10¹⁴ cations/cm²", "family": "thinner and thicker dipole layers between amorphous silica and largely crystalline hafnia", "design": {"dopant": "Pa", "codopant": "B", "share": 50, "cations": 4}, "added_cations_1e14_per_cm2": {"B": 1.81, "Pa": 1.81}, "method": "Learned potentials made this structure. NEP89 quenched the two films, and PET-MAD relaxed them, and then, with every mass set to 25 u, melted the middle of the stack at 5000 K, held it at 3200 K for 4.5 ps, cooled it to 1400 K in 9 ps and then to 100 K, and relaxed it. r²SCAN in our DFT code at 500 eV (PAW, Γ point, dipole correction) then relaxed it for up to 12 steps, towards 0.12 eV/Å. Atoms tagged 0 stayed where the potentials put them, and those tagged 2 moved as one body. The undoped stacks' and crystalline oxides' values were calculated beforehand in our DFT code, with the same PAW files. A threshold shift is the vacuum step of a blank, which is the same stack with a layer of HfO₂, less this stack's. The blank's layer has as many cations as this one. What HSE06 adds to the blank is taken from a blank with eight. No cell was tested for whether bonds still join the silica to the hafnia.", "check_against_measurements": {"summary": "At these doses this method failed its check, on La, Al and Y. With 4 cations their shifts from the blank were 0.165 V off (root mean square), where predicting no shift gives 0.166, and with 12 they were 0.37 V off, against 0.29. From the stack with no layer, which wasn't the check's zero, they were 0.05 and 0.20 V off. At both doses the three came out in the measured order, and differences between them were 0.04 and 0.31 V off, against 0.26 and 0.47 for predicting none. The measured values were interpolated or scaled from other doses. The other elements, and the gap, thickness and energy, are unchecked.", "properties": {}}, "limits": "There is no silicon channel, gate metal or fixed charge, and the layer was put at the interface by hand. The potentials have no explicit long-range electrostatics. PET-MAD's energies favour large dipoles more than r²SCAN's do, so it probably exaggerates differences between layers. The slab's free faces can set its gap. The melt's height is fixed by an assumed volume for each oxide, which the added thickness mostly repeats.", "zero_of_the_shifts": "The blank only adds HfO₂ to HfO₂, which should shift nothing, yet its vacuum step lies 0.21 ± 0.05 V from that of the stack with no layer, for an unknown cause. So the zero of these shifts is unsure by about that much, and those from the blank were mostly more negative than the measured ones.", "cells": 126, "threshold_shift_V": {"mean": -0.231, "standard_error": 0.065}, "added_thickness_angstrom": {"mean": 1.426, "standard_error": 0.025}, "slab_gap_r2SCAN_plus_HSE06_opening_eV": {"mean": 4.313, "standard_error": 0.074}, "energy_per_cation_from_crystalline_oxide_eV": {"mean": 0.274, "standard_error": 0.062}, "single_cells_shifts_V": [-0.19, 0.35, -0.01, -0.18, -0.04, 1.28, -0.93, 1.0, 0.18, -0.63, -0.2, 0.45, -0.25, 0.3, -0.07, 0.6, -0.55, -0.21, -0.32, 0.42, -0.53, -0.82, -0.77, 0.84, -0.05, -1.28, -0.28, -2.14, -0.18, -0.36, -0.32, -0.12, -0.41, 0.57, 0.4, -0.7, 0.81, 0.08, -1.45, -0.53, -0.24, -1.55, 0.08, 0.28, -1.03, -0.73, -1.16, -1.74, -0.63, -0.52, 0.54, -0.18, 0.74, -1.09, -1.15, -0.48, -0.34, -0.53, -0.4, 1.82, -1.74, 0.91, 0.94, -0.53, 0.3, 0.18, 0.82, -0.23, -0.08, 0.08, -1.15, -0.54, -0.1, -0.32, 0.36, -0.2, -0.98, -1.21, -0.05, 0.26, 0.51, 0.91, 0.88, -1.17, -0.13, -1.07, -0.66, 0.3, 0.93, -0.05, -1.73, -0.18, -0.79, -0.4, -0.67, -0.27, -0.58, -0.35, -0.61, -1.21, 0.49, -0.13, 1.46, -0.98, 0.39, -0.28, -0.82, -1.15, 0.01, -0.66, 0.12, -0.34, 0.24, 0.17, -1.84, 0.53, 1.12, 0.04, -0.01, -0.34, -1.23, 0.55, -0.23, -0.67, -0.15, -1.16], "report": "Means over 126 cells, each ± its standard error. Learned potentials melted, quenched and relaxed them, and r²SCAN relaxed their middles further.\nLeft out: 1 because the gap was under 0.2 eV; 1 because an atom of the melt reached an outer face.\nThreshold shift from the blank: −0.23 ± 0.06 V. Single cells scatter by 0.73 V, with quartiles of −0.66, −0.22 and +0.25 V.\nThat is a dipole of −0.17 ± 0.05 D for each added cation, counted positive where the hafnia's side is positive.\nFrom the stack with no layer, the shift would be −0.01 ± 0.07 V. At this dose that zero came nearer the measurements, on the three elements that were compared.\nFormal ionic charges on the same atoms, with no electronic screening, would give −0.63 ± 0.32 V from the blank.\nIn 4 of the cells, HSE06 at fixed atoms moves the shift by −0.00 ± 0.01 V. That isn't included.\nNo measured shift was compared for B.\nNo measured shift was compared for Pa.\nB: effective coordination number 3.0, with B–O bonds of 1.37 Å. Of its oxygens, 34% also bind Si and 59% Hf. Its depths have a standard deviation of 1.6 Å.\nPa: effective coordination number 5.0, with Pa–O bonds of 2.15 Å. Of its oxygens, 31% also bind Si and 67% Hf. Its depths have a standard deviation of 1.8 Å.\nAgainst the stack with no layer, Si–O–Si bridges change by −1.5 ± 0.2 a cell, and oxygens on just one Si by +3.1 ± 0.4. Against the blank, whose HfO₂ itself opens about two bridges, they change by +0.0 ± 0.2 and +0.0 ± 0.4.\nThickness added to the stack with no layer: +1.43 ± 0.02 Å. The melt was held 1.34 Å taller, by an assumed 36.8 Å³ for each added cation with its oxygen, so this thickness mostly repeats an input.\nGap of the whole slab: 4.31 ± 0.07 eV, against 5.13 in the blank. It is r²SCAN's mean of 2.83 eV, plus the 1.48 eV that HSE06 adds in 4 of the cells.\nIn r²SCAN the highest filled state lies 93% on O, with 38% in the two unmelted outer layers. In r²SCAN the lowest empty state lies 88% on Pa, 10% on O, with 1% in the two unmelted outer layers. A state's shares are as our DFT code divides it among the atoms, and another division would give other shares.\nEnergy to take in a cation from B₂O₃ (space group 152, relaxed in r²SCAN in VASP) and Pa₂O₅ (space group 15, relaxed in r²SCAN in VASP): +0.27 ± 0.06 eV. It includes what the fast quench leaves in the glass.\nThe blank's layer has as many cations as this one. What HSE06 adds to the blank is taken from a blank with eight. No cell was tested for whether bonds still join the silica to the hafnia.\nr²SCAN's root mean square force on the melted atoms was 0.25 eV/Å before it relaxed them. The largest force left in a cell has a median of 0.10 eV/Å, and is at most 2.38.", "run_times": ["melt and quench of 2 cells with the learned potential PET-MAD, 64 runs (156 atoms): 2,902 to 4,770 s each on 4 vCPUs (AMD EPYC).", "r²SCAN relaxation in our DFT code, 127 runs (156 atoms): 248 to 3,036 s each on 16 vCPUs (AMD EPYC, Intel Xeon).", "HSE06 single point in our DFT code, 4 runs (156 atoms): 382 to 562 s each on 16 vCPUs (AMD EPYC)."]}